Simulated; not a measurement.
{"formula": "RhAu2Sn4", "space_group": "C2/m", "property": "orbital make-up of the electronic states", "method": {"name": "r²SCAN, with Löwdin's projections of the states", "program": "our DFT code", "known_error": "In our tests on 61 crystals, our DFT code and VASP agreed within 0.05 eV on a centre and 1 point on a share nine times in ten, but another choice of orbitals often changes a share by 10 to 60% of itself, and typically moves a centre by 0.1 eV, or by 0.3 for an early metal's d and 0.7 for a metal's p."}, "notes": ["Our DFT code projects the states on free atoms' orbitals, made orthogonal by Löwdin's method, and our own script averages over energy, so counts and shares are approximate.", "A shell's centre is the mean energy of the middle 80% of its filled states, over all its element's atoms, and its marks are the means around their 10% and 90% points. Its count includes its share of the bonds, so a formally empty shell has one too.", "Energies are from the Fermi level, and states are counted down to −12 eV, or −17 for Sn 5s and Sn 5p. A shell may have gaps between its marks, so its centre is a mean and needn't be a level. Weight in a distant band can pull a mark far out, and the centre too.", "Densities of states are of both spins, and are converged to about 5%, except beside narrow peaks and in dips. Those at the Fermi level are averaged over about 0.1 eV, so beside a steep edge they take in its tail.", "The rest of the states lies in shells that aren't named, such as most elements' outer s, or in no orbital, as between the atoms. Most metals' empty p shells aren't projected on, so their neighbours' counts and shares take in part of that weight.", "These states are calculated without spin–orbit coupling, which would split Au 5d and Sn 5p."], "structure": {"cell": {"a": 13.028, "b": 4.096, "c": 6.825, "beta": 119.93}, "sites": [["Rh", "2a", 0, 0, 0], ["Au", "4i", 0.257, 0, 0.2707], ["Sn", "4i", 0.1015, 0, 0.4513], ["Sn", "4i", 0.3811, 0, 0.0408]], "relaxed_in": "r²SCAN", "starting_structure": "a calculated one from the Alexandria database"}, "values": {"filled_shells": {"Rh 4d": {"electrons_per_atom": 8.5, "centre_eV": -2.6, "lower_mark_eV": -4.9, "upper_mark_eV": -1.1}, "Au 5d": {"electrons_per_atom": 9.6, "centre_eV": -5.12, "lower_mark_eV": -6.3, "upper_mark_eV": -3.8}, "Sn 5s": {"electrons_per_atom": 1.6, "centre_eV": -7.19, "lower_mark_eV": -9.6, "upper_mark_eV": -2.2}, "Sn 5p": {"electrons_per_atom": 2.5, "centre_eV": -3.17, "lower_mark_eV": -7.1, "upper_mark_eV": -0.5}}, "states_at_the_fermi_level_per_eV_per_atom": 0.36, "mean_states_per_eV_per_atom_in_ranges_from_the_fermi_level": {"−1.5 to 0 eV": 0.5, "−0.3 to 0 eV": 0.4, "0 to 0.3 eV": 0.35, "0 to 1.5 eV": 0.35}, "shares_at_the_fermi_level_percent": {"Sn 5p": 60, "Rh 4d": 16, "Sn 5s": 10, "Au 5d": 6, "the rest": 8}, "states_at_the_fermi_level_per_eV_per_atom_of_its_element": {"Rh 4d": 0.4, "Au 5d": 0.08, "Sn 5s": 0.063, "Sn 5p": 0.38}}, "ground_state": {"method": "r²SCAN", "program": "our DFT code", "energy_above_hull_meV_per_atom": 13, "magnetic_order": "none"}, "notes_on_the_results": {"notes": ["Within 1.5 eV of the Fermi level the density of states, per eV and atom and averaged over about 0.1 eV, is highest (0.65) at the lower end of that range. Within 1.5 eV of the Fermi level it is lowest (0.29) at +0.75 eV."]}, "run_times": {"this_property": ["Our DFT code, r²SCAN single point with density of states (7 atoms, 486 k-points, 3,179-point k-mesh for the density of states): 43 s on 16 vCPUs (AMD EPYC)."]}}